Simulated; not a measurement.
{"formula": "Ni8GeSi7", "space_group": "P-1", "property": "surface energy and work function", "of": {"face": "(0 1 0)", "terminations": ["Ni, with Si at 0.12 Å and Ge at 0.31 Å beneath it as cut", "Si, with Ni at 0.18 Å, Ni at 0.56 Å, Si at 0.75 Å, Ni at 0.99 Å, Si at 1.11 Å and Ge at 1.30 Å beneath it as cut"]}, "method": {"name": "r²SCAN on a slab", "program": "dft", "known_error": "In our r²SCAN tests, work functions were 0.2 eV too low on average and up to 0.7 (37 faces of 16 crystals), and five elements' mean surface energies within 21% of measurement; compounds' are untested."}, "notes": ["The slab has no spin, so any moment that Ni would take up at the face is left out.", "The surface stress is rough: in our test on one face of a metal, it went from 0.8 to 1.9 N/m with the mesh and the thickness.", "The cut breaks 18.8 Ni–Si (2.30 to 2.42 Å), 10.2 Ni–Ni (2.64 to 2.83 Å), 8.5 Ni–Ge (2.32 to 2.43 Å) and 3.4 Si–Si (2.65 to 2.66 Å) bonds per nm², for the two new faces together.", "The slab's two sides differ, so its energy and stress are their means, and any pair of numbers is in the order of the terminations.", "The slab is bare and stoichiometric. A learned potential (PET-OMat) chose its cut and starting positions, from which r²SCAN relaxed it, with its middle held. A reconstruction may have been missed, and no other thickness was tried."], "values": {"mean_surface_energy_J_per_m2": 1.83, "work_function_eV": [4.66, 4.85], "mean_tensile_surface_stress_averaged_over_directions_N_per_m": 2.3, "outer_atoms_move_out_from_slab_middle_A": [{"Ni": -0.29}, {"Si": -0.33}]}, "structure": {"cell": {"a": 7.595, "b": 7.601, "c": 8.454, "alpha": 114.23, "beta": 114.23, "gamma": 94.96}, "sites": [["Ni", "2i", 0.0291, 0.3311, 0.3689], ["Ni", "2i", 0.0925, 0.2785, 0.8823], ["Ni", "2i", 0.164, 0.9787, 0.6308], ["Ni", "2i", 0.2211, 0.9097, 0.1235], ["Ni", "2i", 0.2841, 0.593, 0.8788], ["Ni", "2i", 0.343, 0.5288, 0.375], ["Ni", "2i", 0.4124, 0.2215, 0.1267], ["Ni", "2i", 0.4712, 0.161, 0.625], ["Ge", "2i", 0.0529, 0.6401, 0.3746], ["Si", "2i", 0.1126, 0.1919, 0.1249], ["Si", "2i", 0.1389, 0.0536, 0.3737], ["Si", "2i", 0.1954, 0.611, 0.1238], ["Si", "2i", 0.3077, 0.8912, 0.8758], ["Si", "2i", 0.3594, 0.4432, 0.6238], ["Si", "2i", 0.3886, 0.3074, 0.8754], ["Si", "2i", 0.447, 0.8625, 0.6262]], "relaxed_in": "r²SCAN", "starting_structure": "an ordered model of a disordered alloy, made by putting other elements into a structure from the Materials Project or the Crystallography Open Database and relaxing it with the learned potential PET-OMat", "slab": {"atoms": 64, "thickness_A": 13.2, "surface_cell": {"a": 7.6, "b": 8.45, "gamma": 65.8}}}, "ground_state": {"method": "r²SCAN", "program": "dft", "energy_above_hull_meV_per_atom": 12, "magnetic_order": "none"}, "notes_on_the_results": {"notes": ["Another cut of this face gives 1.9 J/m²."]}, "run_times": {"this_property": ["The learned potential PET-OMat, first guess at the structure, which DFT may not use (32 atoms): 11 s on 4 vCPUs (AMD EPYC).", "The learned potential PET-OMat, screening and relaxations of candidate slabs, 4 runs (at most 112 atoms): from 57 s (1 face) to 4.1 min (14 faces) on 16 vCPUs (AMD EPYC), summing to 7.7 min.", "r²SCAN relaxation in a fixed cell, 5 runs (64 atoms, 25 k-points, cell with vacuum): from 73 s (5 steps) to 3.0 min (10 steps) on 16 vCPUs (AMD EPYC), summing to 9.9 min.", "r²SCAN single point, 8 runs: from 2.0 min (64 atoms, 56 k-points, cell with vacuum) to 3.8 min (32 atoms, 640 k-points) on 16 vCPUs (AMD EPYC), summing to 21 min.", "Together these used 10 vCPU-hours.", "These runs were for 5 cuts of its faces together."]}}